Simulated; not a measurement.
{"formula": "Y3BBi", "space_group": "Pm-3m", "property": "orbital make-up of the electronic states", "method": {"name": "r²SCAN+rVV10, with Löwdin's projections of the states", "program": "our DFT code", "known_error": "In our tests on 61 crystals, our DFT code and VASP agreed within 0.05 eV on a centre and 1 point on a share nine times in ten, but another choice of orbitals often changes a share by 10 to 60% of itself, and typically moves a centre by 0.1 eV, or by 0.3 for an early metal's d and 0.7 for a metal's p."}, "notes": ["Our DFT code projects the states on free atoms' orbitals, made orthogonal by Löwdin's method, and our own script averages over energy, so counts and shares are approximate.", "A shell's centre is the mean energy of the middle 80% of its filled states, over all its element's atoms, and its marks are the means around their 10% and 90% points. Its count includes its share of the bonds, so a formally empty shell has one too.", "Energies are from the Fermi level, and states are counted down to −17 eV. A shell may have gaps between its marks, so its centre is a mean and needn't be a level. Weight in a distant band can pull a mark far out, and the centre too.", "Densities of states are of both spins, and are converged to about 5%, except beside narrow peaks and in dips. Those at the Fermi level are averaged over about 0.1 eV, so beside a steep edge they take in its tail.", "The rest of the states lies in shells that aren't named, such as most elements' outer s, or in no orbital, as between the atoms. Most metals' empty p shells aren't projected on, so their neighbours' counts and shares take in part of that weight.", "The d shell of Y is wide enough to take in part of the neighbours' states, so its weight in the filled states and at the Fermi level can be too high.", "These states are calculated without spin–orbit coupling, which would split Bi 6p."], "structure": {"cell": {"a": 5.02}, "sites": [["Y", "3c", 0, 0.5, 0.5], ["B", "1b", 0.5, 0.5, 0.5], ["Bi", "1a", 0, 0, 0]], "relaxed_in": "r²SCAN+rVV10", "starting_structure": "a calculated one from the Alexandria database"}, "values": {"filled_shells": {"Y 4d": {"electrons_per_atom": 2.0, "centre_eV": -2.18, "lower_mark_eV": null, "upper_mark_eV": -0.4}, "B 2p": {"electrons_per_atom": 2.6, "centre_eV": -1.7, "lower_mark_eV": -3.4, "upper_mark_eV": -0.9}, "Bi 6s": {"electrons_per_atom": 1.6, "centre_eV": -11.53, "lower_mark_eV": -11.7, "upper_mark_eV": -11.2}, "Bi 6p": {"electrons_per_atom": 3.8, "centre_eV": -3.24, "lower_mark_eV": -4.1, "upper_mark_eV": -2.2}}, "states_at_the_fermi_level_per_eV_per_atom": 0.53, "mean_states_per_eV_per_atom_in_ranges_from_the_fermi_level": {"−1.5 to 0 eV": 0.51, "−0.3 to 0 eV": 0.41, "0 to 0.3 eV": 0.59, "0 to 1.5 eV": 0.89}, "shares_at_the_fermi_level_percent": {"Y 4d": 83, "B 2p": 6, "Bi 6s": 2, "Bi 6p": 1, "the rest": 9}, "states_at_the_fermi_level_per_eV_per_atom_of_its_element": {"Y 4d": 0.73, "B 2p": 0.15, "Bi 6s": 0.054, "Bi 6p": 0.032}}, "ground_state": {"method": "r²SCAN+rVV10", "program": "our DFT code", "energy_above_hull_meV_per_atom": 69, "magnetic_order": "none"}, "notes_on_the_results": {"notes": ["Part of Y 4d lies far down, among the s bands, which pull its lower mark down to −5.9 eV, so that isn't given as a value.", "Within 1.5 eV of the Fermi level the density of states, per eV and atom and averaged over about 0.1 eV, is highest (2.09) at the upper end of that range. Within 1.5 eV of the Fermi level it is lowest (0.25) at −0.40 eV."]}, "run_times": {"this_property": ["Our DFT code, r²SCAN+rVV10 single point with density of states (5 atoms, 7×7×7 k-mesh, 13×13×13 k-mesh for the density of states): 24 s on 4 vCPUs (Intel Xeon)."]}}